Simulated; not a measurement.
{"formula": "HgZnS2", "space_group": "I-42d", "property": "orbital make-up of the electronic states", "method": {"name": "r²SCAN, with Löwdin's projections of the states", "program": "our DFT code", "known_error": "In our tests on 61 crystals, our DFT code and VASP agreed within 0.05 eV on a centre and 1 point on a share nine times in ten, but another choice of orbitals often changes a share by 10 to 60% of itself, and typically moves a centre by 0.1 eV, or by 0.3 for an early metal's d and 0.7 for a metal's p."}, "notes": ["Our DFT code projects the states on free atoms' orbitals, made orthogonal by Löwdin's method, and our own script averages over energy, so counts and shares are approximate.", "A shell's centre is the mean energy of the middle 80% of its filled states, over all its element's atoms, and its marks are the means around their 10% and 90% points. Its count includes its share of the bonds, so a formally empty shell has one too.", "In our tests against measurement (in arXiv:1505.05245 and arXiv:2007.11150), r²SCAN put the d states of Zn and Cd 1.6 to 3.2 eV too high.", "Energies are from the valence-band top, and states are counted down to −17 eV. A shell may have gaps between its marks, so its centre is a mean and needn't be a level. Weight in a distant band can pull a mark far out, and the centre too.", "The shares of the highest filled and the lowest empty state are means over any states that are degenerate with them. Those within 0.3 eV can differ, since a flatter band nearby can outweigh that state.", "These states are calculated without spin–orbit coupling, which would split Hg 5d."], "caution": "Some of these results are doubtful; see the notes after them.", "values": {"filled_shells": {"Hg 5d": {"electrons_per_atom": 10.0, "centre_eV": -6.34, "lower_mark_eV": -6.8, "upper_mark_eV": -4.6}, "Zn 3d": {"electrons_per_atom": 10.0, "centre_eV": -6.28, "lower_mark_eV": -6.7, "upper_mark_eV": -5.4}, "S 3p": {"electrons_per_atom": 5.1, "centre_eV": -2.66, "lower_mark_eV": -6.2, "upper_mark_eV": -0.8}}, "shares_within_0.3_eV_of_the_valence_band_top_percent": {"S 3p": 85, "Hg 5d": 8, "Zn 3d": 4, "the rest": 2}, "shares_within_0.3_eV_of_the_conduction_band_bottom_percent": {"S 3p": 17, "the rest": 83}, "shares_of_the_highest_filled_state_percent": {"S 3p": 86, "Hg 5d": 8, "Zn 3d": 4, "the rest": 1}, "shares_of_the_lowest_empty_state_percent": {"S 3p": 6, "the rest": 94}}, "structure": {"cell": {"a": 5.684, "c": 11.142}, "sites": [["Hg", "4a", 0, 0, 0], ["Zn", "4b", 0, 0, 0.5], ["S", "8d", 0.2844, 0.25, 0.125]], "relaxed_in": "r²SCAN", "starting_structure": "a calculated one from the Alexandria database"}, "ground_state": {"method": "r²SCAN", "program": "our DFT code", "energy_above_hull_meV_per_atom": 22, "magnetic_order": "none"}, "notes_on_the_results": {"notes": ["At the conduction-band bottom the band is so light that few k-points lie near it, so the shares within 0.3 eV of it may be off by 10 points.", "The rest of the states lies in shells that aren't named, such as most elements' outer s, or in no orbital, as between the atoms. At the conduction-band bottom it is so large that the named shells are a poor description. Most metals' empty p shells aren't projected on, so their neighbours' counts and shares take in part of that weight.", "The remaining notes are on the crystal's structure and ground state.", "Without spin–orbit coupling, a narrow gap in r²SCAN of a compound of Sb, Te, Hg or Tl can be too wide as well as too narrow."]}, "run_times": {"this_property": ["Our DFT code, r²SCAN single point with density of states (8 atoms, 6×6×6 k-mesh, 11×11×11 k-mesh for the density of states): 13 s on 16 vCPUs (AMD EPYC)."]}}